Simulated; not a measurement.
{"formula": "BaCaAu2In2", "space_group": "P-3m1", "property": "surface energy and work function", "of": {"face": "(1 0 -1 0)", "terminations": ["half a plane of BaCa, with AuIn at 1.41 Å beneath it as cut", "half a plane of BaCa, with AuIn at 1.41 Å beneath it as cut"]}, "method": {"name": "r²SCAN on a slab", "program": "dft", "known_error": "In our r²SCAN tests, work functions were 0.2 eV too low on average and up to 0.7 (37 faces of 16 crystals), and five elements' mean surface energies within 21% of measurement; compounds' are untested."}, "notes": ["The surface stress is rough: in our test on one face of a metal, it went from 0.8 to 1.9 N/m with the mesh and the thickness.", "The cut leaves half of one plane on each side, and a face that ends in a whole plane can have very different values.", "The cut breaks 7.7 Ba–Au (3.75 Å), 7.7 Ba–In (3.72 Å), 7.7 Ca–Au (3.21 Å), 7.7 Ca–In (3.23 Å), 5.1 Au–In (2.81 Å) and 2.6 Ba–Ca (4.02 Å) bonds per nm², for the two new faces together.", "The slab's two sides end in the same planes, but their atoms may lie differently, so its energy and stress are their means, and any pair of numbers has one for each.", "The slab is bare and stoichiometric. A learned potential (PET-OMat) chose its cut and starting positions, from which r²SCAN relaxed it, with its middle held. A reconstruction may have been missed, and no other thickness was tried.", "The values leave out spin–orbit coupling."], "values": {"mean_surface_energy_J_per_m2": 0.87, "work_function_eV": [2.78, 2.58], "mean_tensile_surface_stress_averaged_over_directions_N_per_m": 0.3, "outer_atoms_move_out_from_slab_middle_A": [{"Ba": -0.36, "Ca": -0.04}, {"Ba": -0.27, "Ca": -0.13}]}, "structure": {"cell": {"a": 4.871, "c": 8.042}, "sites": [["Ba", "1a", 0, 0, 0], ["Ca", "1b", 0, 0, 0.5], ["Au", "2d", "1/3", "2/3", 0.3081], ["In", "2d", "1/3", "2/3", 0.6966]], "relaxed_in": "r²SCAN", "starting_structure": "a calculated one from the Alexandria database", "slab": {"atoms": 48, "thickness_A": 16.9, "surface_cell": {"a": 4.87, "b": 16.08, "gamma": 90.0}}}, "ground_state": {"method": "r²SCAN", "program": "dft", "energy_above_hull_meV_per_atom": 24, "magnetic_order": "none"}, "notes_on_the_results": {"notes": ["Another cut of this face gives 0.89 J/m², as the mean of its two sides.", "Another cut of this face gives 0.91 J/m²."]}, "run_times": {"this_property": ["The learned potential PET-OMat, first guess at the structure, which DFT may not use (6 atoms): 8 s on 4 vCPUs (AMD EPYC).", "The learned potential PET-OMat, screening and relaxations of candidate slabs, 3 runs (at most 112 atoms): from 46 s (1 face) to 3.3 min (12 faces) on 16 vCPUs (AMD EPYC), summing to 5.3 min.", "r²SCAN relaxation in a fixed cell, 7 runs (cell with vacuum): from 25 s (12 atoms, 64 k-points, 4 steps) to 5.7 min (48 atoms, 24 k-points, 5 steps) on 16 vCPUs (Intel Xeon), summing to 18 min.", "r²SCAN single point, 4 runs: from 45 s (6 atoms, 1,296 k-points) to 2.4 min (6 atoms, 1,344 k-points) on 4 vCPUs (Intel Xeon), summing to 6.5 min.", "r²SCAN single point, 10 runs: from 61 s (24 atoms, 84 k-points, cell with vacuum) to 5.1 min (48 atoms, 48 k-points, cell with vacuum) on 16 vCPUs (Intel Xeon), summing to 21 min.", "Together these used 12 vCPU-hours.", "These runs were for 7 cuts of its faces together."]}}